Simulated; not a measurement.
{"formula": "Co21Sn2B6", "space_group": "Fm-3m", "property": "magnetic ground state among collinear orders", "method": {"name": "r²SCAN", "program": "dft", "known_error": "On metals of V to Ni other than oxides and halides in our tests, it told rightly whether a magnet has a net moment or is an antiferromagnet in 82 of 96, made strong magnets' net moments 14% too large on average, and gave moments to 13 of 22 that have no magnetic order."}, "notes": ["The moments are spins alone, and a site's is that within a sphere whose radius is about 0.4 of its atom's shortest bond.", "A label such as Co1 counts that element's sites, in the structure's order.", "The values with spin–orbit coupling rest on a further run, with no atom moved and the spins started along c. All the others leave it out.", "Moments that are too large can reverse the polarisation's sign, as they do in iron.", "r²SCAN puts the magnetic metals Cr, Fe and Co too low in energy beside many of their compounds, so one that has been made can seem unstable, most of all where that element is among its competing phases. r²SCAN puts grey tin, the reference for Sn, about 0.1 eV per atom too far below white tin, the metal (against the real difference in Mehl et al., arXiv:2010.07168). So a metal's formation energy can be about 0.1 eV too high for each Sn atom, as our fit to measured intermetallics also finds, with a wide scatter. That changes its energy above the hull only where elemental Sn is a competing phase.", "In our tests r²SCAN made most magnetic metals' net moments too large, a few by over half. A weak moment can be several times too large, and even a large one may not be real."], "caution": "Some of these results are doubtful; see the notes after them.", "values": {"magnetic_order": "ferromagnetic", "kind_of_order_is_decided_in_this_method": true, "net_moment_μB_per_formula_unit": 26.8, "magnetisation_T": 1.08, "site_moments_μB": {"Co1": 2.13, "Co2": 0.95, "Co3": 1.61, "Sn": -0.04, "B": -0.09}, "spin_polarisation_at_fermi_level_percent": -51, "with_spin_orbit": {"sizes_of_spin_moments_μB": {"Co": {"from": 0.87, "to": 2.07}}, "net_spin_moment_μB_per_formula_unit": 25.61}, "without_it_on_the_same_k_points": {"sizes_of_spin_moments_μB": {"Co": {"from": 0.88, "to": 2.07}}, "net_spin_moment_μB_per_formula_unit": 25.64}, "list_of_orders": [{"order": "parallel spins", "energy_meV_per_magnetic_atom": 0}, {"order": "spins opposed in none of the Co3–Co3 pairs at 2.37 Å, none of the Co2–Co2 pairs at 2.41 Å and all of the Co1–Co3 pairs at 2.53 Å", "energy_meV_per_magnetic_atom": 25}, {"order": "spins opposed in none of the Co3–Co3 pairs at 2.37 Å, half of the Co2–Co2 pairs at 2.41 Å and half of the Co1–Co3 pairs at 2.53 Å", "energy_meV_per_magnetic_atom": 60}]}, "measured": ["Measured: saturation moment per atom 0.514 μB (tau (Cr23C6 type), per Co atom, extrapolated to 0 K and infinite field)."], "structure": {"cell": {"a": 10.514}, "sites": [["Co", "4a", 0, 0, 0], ["Co", "32f", 0.3856, 0.3856, 0.3856], ["Co", "48h", 0, 0.1704, 0.1704], ["Sn", "8c", 0.25, 0.25, 0.25], ["B", "24e", 0.2738, 0, 0]], "relaxed_in": "r²SCAN", "starting_structure": "a calculated one from the Materials Project"}, "ground_state": {"method": "r²SCAN", "program": "dft", "energy_above_hull_meV_per_atom": 39}, "notes_on_the_results": {"notes": ["By their coarse meshes of k-points, the list's energies can be several meV off.", "The polarisation is averaged over about 0.1 eV, and is negative since it favours the minority spin.", "This is the lowest state found from 11 collinear starts. The list's distances and energies, per Co, are from rougher runs with fewer k-points, on the structure relaxed from parallel spins. With the two compared states relaxed and with the full k-points, the best other state lies 25 meV per Co higher. The list leaves out further states, from +78 up."]}}